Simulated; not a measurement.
{"formula": "RePCl9", "space_group": "P-1", "property": "a calculation that gave no result", "of": {"calculation": "magnetocrystalline anisotropy", "settings": {"functional": "r2SCAN", "self-consistent": false}}, "method": {"name": "magnetocrystalline anisotropy, for the crystal as relaxed in r²SCAN+rVV10", "program": "dft"}, "notes": ["The remaining notes are on the crystal's structure and ground state.", "Without a U, the gap in r²SCAN+rVV10 of a compound with moments on an open d shell can be several times too narrow.", "With spin–orbit coupling a gap in r²SCAN+rVV10 is usually too narrow, so it needn't be nearer the real one than the gap without.", "The magnetic orders were compared without spin–orbit coupling, which is strong on Re, and can change which is lowest.", "r²SCAN+rVV10 can choose the wrong magnetic order, or give one to a crystal that really has none."], "caution": "The crystal's structure or ground state is in some doubt; see the notes after the results.", "structure": {"cell": {"a": 6.78, "b": 8.893, "c": 9.302, "alpha": 100.25, "beta": 95.46, "gamma": 96.22}, "sites": [["Re", "2i", 0.1135, 0.1285, 0.1731], ["P", "2i", 0.4517, 0.3149, 0.7212], ["Cl", "2i", 0.0168, 0.7438, 0.6251], ["Cl", "2i", 0.084, 0.3393, 0.0579], ["Cl", "2i", 0.1287, 0.9126, 0.2844], ["Cl", "2i", 0.2199, 0.9853, 0.9489], ["Cl", "2i", 0.2381, 0.4463, 0.7303], ["Cl", "2i", 0.337, 0.5947, 0.3779], ["Cl", "2i", 0.3458, 0.1111, 0.6115], ["Cl", "2i", 0.4431, 0.2153, 0.2601], ["Cl", "2i", 0.4406, 0.6946, 0.0798]], "relaxed_in": "r²SCAN+rVV10", "starting_structure": "a measured one from the Crystallography Open Database"}, "ground_state": {"method": "r²SCAN+rVV10", "program": "dft", "energy_above_hull_meV_per_atom": 0, "magnetic_order": "antiferromagnetic"}, "notes_on_the_results": {"notes": ["The anisotropy is not settled, since second variation couldn't be solved, and self-consistent runs alone aren't made for an order of so low a symmetry. The finest k-mesh has 12 points, with a smearing of 0.05 eV.", "The remaining notes are on the crystal's structure and ground state.", "The ground state's band edges weren't searched for again with spin–orbit coupling, so its gap with that may be too wide."]}, "run_times": {"this_calculation": ["r²SCAN single point with force-theorem magnetic anisotropy, stopped by an error (44 atoms, 12 k-points, spin-polarised): 5.5 min on 16 vCPUs (Intel Xeon).", "r²SCAN single point (44 atoms, 12 k-points, spin-polarised): 69 s on 16 vCPUs (Intel Xeon).", "pymatgen, Ewald sums of magnetic dipoles: 1 s on 4 vCPUs (AMD EPYC).", "Together these used 1.8 vCPU-hours."]}}